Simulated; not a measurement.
{"formula": "RbBeRhSe3", "space_group": "Cmcm", "property": "Bader charges", "method": {"name": "r²SCAN, with Bader's analysis of the density", "program": "our DFT code", "known_error": "In our tests on over 100 crystals, our DFT code's and VASP's mean charges of an element differed by 0.01 e in the median, and by about 0.3 e at most, in perchlorates, where our DFT code's match a calculation with all the electrons."}, "notes": ["Sites are numbered by element in the order of the structure's list, and are given only where an element's atoms differ by 0.05 e or more.", "A Bader charge is not an oxidation state: in a salt it's usually smaller, and in an alloy it also counts how the atoms share the space.", "Our own script averages the atoms' charges, and gives any maximum of the density on a bond between two like atoms of a non-metal or metalloid to those atoms."], "values": {"mean_charges_e": {"Rb": 0.82, "Be": 1.64, "Rh": 0.4, "Se": -0.95}, "charges_of_unlike_sites_e": {"Se1": -1.02, "Se2": -0.92}, "mean_basin_volumes_Å3": {"Rb": 27.7, "Be": 2.3, "Rh": 15.7, "Se": 31.3}}, "structure": {"cell": {"a": 3.803, "b": 15.066, "c": 9.747}, "sites": [["Rb", "4c", 0, 0.2531, 0.25], ["Be", "4c", 0, 0.5326, 0.25], ["Rh", "4a", 0, 0, 0], ["Se", "4c", 0, 0.9449, 0.25], ["Se", "8f", 0, 0.3945, 0.5537]], "relaxed_in": "r²SCAN", "starting_structure": "a calculated one from the Open Quantum Materials Database"}, "ground_state": {"method": "r²SCAN", "program": "our DFT code", "energy_above_hull_meV_per_atom": 49, "magnetic_order": "none"}, "notes_on_the_results": {"notes": ["The remaining notes are on the crystal's structure and ground state.", "At its size, the gap in r²SCAN is typically 20 to 40% too narrow, by our tests, and can be under half the real one."]}, "run_times": {"this_property": ["Our DFT code, r²SCAN single point with Bader charges (12 atoms, 144 k-points): 40 s on 4 vCPUs (Intel Xeon)."]}}